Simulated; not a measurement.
{"material": "amorphous SiO₂/largely crystalline HfO₂ with an oxide layer of Pm", "family": "dipole layers between amorphous silica and largely crystalline hafnia", "design": {"dopant": "Pm", "codopant": null, "share": 50}, "added_cations_1e14_per_cm2": {"Pm": 7.26}, "method": "Learned potentials made this structure. NEP89 quenched the two films, and PET-MAD relaxed them, and then, with every mass set to 25 u, melted the middle of the stack at 5000 K, held it at 3200 K for 4.5 ps, cooled it to 1400 K in 9 ps and then to 100 K, and relaxed it. r²SCAN in our DFT code at 500 eV (PAW, Γ point, dipole correction) then relaxed it for up to 12 steps, towards 0.12 eV/Å. Atoms tagged 0 stayed where the potentials put them, and those tagged 2 moved as one body. The undoped stacks' and crystalline oxides' values were calculated beforehand in our DFT code, with the same PAW files. A threshold shift is the vacuum step of a blank, which is the same stack with a layer of HfO₂, less this stack's. The learned potential is poor for open 4f shells, so it melted La in place of Pm, and only the DFT relaxation tells the two apart. There Pm is trivalent, with its 4f electrons held in the core, so their levels are left out of the gap.", "check_against_measurements": "This method missed its check: for six elements, differences between mean shifts were 0.32 V off, where 0.25 was allowed and predicting no change gives 0.44. That supports a large change's direction, and not its size. The other quantities are unchecked. No measured shift was compared for Pm.", "limits": "There is no silicon channel, gate metal or fixed charge, and the layer was put at the interface by hand. The potentials have no explicit long-range electrostatics. PET-MAD's energies favour large dipoles more than r²SCAN's do, so it probably exaggerates differences between layers. The slab's free faces can set its gap. The melt's height is fixed by an assumed volume for each oxide, which the added thickness mostly repeats.", "note": "This is one small glass. Its step scatters from glass to glass by 0.6 to 1.2 V, depending on the layer, so only the mean of many is a prediction. A state's shares are as our DFT code divides it among the atoms, and another division would give other shares.", "caution": "Some of these results are doubtful; see the notes after them.", "zero_of_the_shifts": "The blank only adds HfO₂ to HfO₂, which should shift nothing, yet its vacuum step lies 0.26 ± 0.05 V from that of the stack with no layer, for an unknown cause. So the zero of these shifts is unsure by about that much, and those from the blank were mostly more negative than the measured ones.", "threshold_shift_of_all_cells_V": {"mean": -0.532, "standard_error": 0.08, "cells": 127, "mean_from_the_stack_with_no_layer": -0.267}, "r2SCAN": {"vacuum_step_hafnia_less_silica_eV": -0.995, "slab_gap_eV": 4.239, "highest_filled_state_shares": {"Si": 0.04, "O": 0.94, "Hf": 0.0, "Pm": 0.02}, "lowest_empty_state_shares": {"Si": 0.0, "O": 0.4, "Hf": 0.58, "Pm": 0.01}, "threshold_shift_V": -0.549, "largest_force_left_eV_per_angstrom": 0.072, "dopants": {"Pm": {"effective_coordination_number": 5.6, "oxygen_bond_angstrom": 2.382, "share_of_its_oxygens_on_Si": 0.57, "share_of_its_oxygens_on_Hf": 0.54}}, "Si_O_Si_bridges": 39, "oxygens_on_one_Si": 18, "O_O_bonds": 0}, "structure_from_the_learned_potentials": {"cell_angstrom": [10.5, 10.5, 29.0], "elements": "Si O Si Si Si O O O O Si O O Si O O O O O Si O O Si O O Si Si O Si O Si O O O O Si O O Si O Si O O O Si Si O Si Si Si O Si O O O Si O O O O O O O O Si O O O O O Si O O Hf O Hf O O O O O O Hf O O O Hf Hf O Hf O O Hf Hf Hf O O Hf O Hf O O Hf Hf Hf O Hf O O O Hf O O Hf Hf Hf O O O O O O Hf O O Hf O O O O O O O O O O Hf O O Hf Hf O O O O O O Pm Pm O Pm Pm O O O Pm Pm O O O O Pm O O Pm", "tags": "00001001110001000001110011011001110110111000011011000011100110111100100022121212221221212222211121112112212222112212212112211122222111111211111111111111111111111111", "positions_angstrom": [[8.664, 9.329, 6.029], [10.185, 8.838, 5.968], [7.684, 6.596, 5.882], [7.259, 2.282, 8.308], [6.564, 7.702, 13.1], [2.057, 10.131, 5.95], [5.978, 1.662, 7.514], [3.706, 5.393, 14.104], [6.138, 7.614, 14.672], [2.784, 2.357, 8.899], [9.453, 3.037, 5.035], [3.985, 9.291, 7.425], [4.941, 5.082, 6.055], [8.75, 0.715, 11.842], [10.035, 4.465, 7.284], [1.264, 8.725, 8.014], [8.048, 9.364, 7.549], [1.68, 3.224, 8.081], [7.469, 8.053, 8.349], [3.68, 0.082, 11.941], [3.288, 7.689, 9.36], [1.415, 6.768, 16.751], [6.226, 5.941, 5.539], [8.746, 0.332, 5.419], [5.233, 4.387, 9.012], [2.602, 4.531, 13.246], [8.416, 2.32, 7.193], [7.546, 1.555, 11.258], [4.137, 3.204, 9.135], [5.539, 1.998, 5.968], [4.389, 0.881, 5.698], [9.519, 4.723, 16.155], [0.918, 7.341, 10.366], [7.678, 1.473, 9.608], [3.386, 0.126, 6.74], [2.284, 1.793, 10.313], [0.475, 4.902, 9.734], [2.026, 5.938, 5.903], [8.068, 8.265, 13.171], [5.128, 10.021, 11.434], [6.793, 3.789, 8.745], [6.88, 1.986, 5.046], [7.811, 8.13, 5.281], [4.512, 8.522, 8.727], [0.859, 4.606, 8.198], [6.128, 0.77, 11.626], [2.208, 0.505, 11.298], [1.22, 8.806, 6.392], [0.648, 5.866, 11.074], [5.445, 5.206, 10.347], [9.922, 4.499, 5.655], [8.8, 5.603, 5.26], [1.813, 5.718, 7.504], [5.887, 7.891, 8.208], [0.726, 8.874, 14.779], [9.72, 5.99, 11.753], [5.519, 8.723, 12.337], [4.932, 5.23, 7.659], [3.539, 5.602, 5.437], [1.697, 9.731, 10.372], [1.535, 3.812, 14.257], [0.9, 5.006, 5.139], [4.972, 9.588, 9.884], [1.809, 8.362, 9.492], [8.008, 7.883, 9.85], [9.97, 9.49, 15.636], [4.967, 3.49, 5.744], [1.839, 7.519, 5.65], [1.34, 0.814, 12.574], [8.409, 1.913, 5.622], [7.998, 6.759, 7.497], [3.024, 1.074, 7.983], [6.189, 5.278, 22.439], [7.301, 3.528, 22.148], [4.708, 0.288, 19.864], [10.022, 0.026, 21.951], [0.695, 3.248, 18.146], [7.631, 1.779, 23.962], [7.946, 2.171, 16.163], [4.822, 1.776, 23.914], [10.021, 3.521, 21.947], [3.525, 0.026, 23.537], [0.699, 7.278, 15.386], [2.052, 0.025, 22.145], [7.302, 0.03, 22.149], [2.04, 1.699, 18.388], [0.937, 1.775, 22.428], [2.712, 2.478, 16.68], [0.939, 8.776, 22.43], [2.38, 8.777, 23.96], [2.38, 1.778, 23.954], [8.777, 3.526, 23.535], [0.939, 5.274, 22.429], [9.389, 0.648, 16.708], [2.152, 9.603, 15.055], [8.093, 7.472, 17.617], [6.19, 8.78, 22.437], [5.958, 3.13, 17.852], [7.844, 3.983, 17.096], [6.777, 5.241, 16.105], [4.773, 0.028, 21.954], [1.859, 8.73, 18.73], [9.868, 0.088, 19.849], [8.776, 0.028, 23.537], [7.633, 5.277, 23.965], [10.092, 3.513, 19.783], [10.074, 1.777, 23.907], [4.823, 5.277, 23.913], [2.051, 7.026, 22.147], [6.186, 1.779, 22.438], [3.594, 2.206, 19.554], [0.211, 1.761, 15.76], [3.525, 7.025, 23.539], [3.523, 3.526, 23.538], [6.93, 9.017, 18.224], [10.02, 7.025, 21.947], [4.823, 8.775, 23.91], [0.557, 0.005, 18.113], [2.38, 5.276, 23.959], [6.085, 5.335, 20.35], [5.631, 0.231, 18.116], [8.779, 7.026, 23.538], [7.633, 8.782, 23.964], [9.013, 1.481, 18.667], [5.154, 3.591, 19.725], [0.461, 5.185, 20.294], [4.772, 7.026, 21.954], [10.075, 5.274, 23.904], [4.772, 3.526, 21.955], [2.052, 3.528, 22.142], [10.075, 8.771, 23.906], [4.118, 5.119, 18.796], [0.568, 8.875, 20.272], [3.12, 7.84, 19.868], [3.042, 10.374, 18.724], [4.798, 6.906, 19.636], [6.012, 1.776, 20.358], [7.301, 7.029, 22.154], [0.716, 3.669, 16.089], [6.054, 1.366, 16.426], [8.567, 4.494, 18.94], [5.806, 8.895, 20.164], [7.507, 10.176, 16.608], [2.688, 7.729, 17.073], [1.926, 5.27, 16.633], [0.499, 7.213, 18.023], [2.735, 1.391, 14.335], [9.332, 6.866, 19.639], [3.482, 3.266, 12.696], [9.555, 9.13, 11.615], [4.315, 8.62, 15.63], [6.642, 6.172, 12.537], [5.374, 7.726, 17.864], [4.788, 0.256, 15.342], [5.632, 4.015, 13.059], [8.448, 7.073, 15.452], [0.728, 1.737, 20.28], [7.36, 3.114, 11.696], [8.443, 9.244, 19.552], [5.276, 2.85, 15.169], [7.816, 5.484, 10.56], [1.844, 5.355, 12.04], [0.419, 8.632, 13.251], [4.356, 4.615, 16.426]]}, "structure_after_r2SCAN": {"cell_angstrom": [10.5, 10.5, 29.0], "elements": "Si O Si Si Si O O O O Si O O Si O O O O O Si O O Si O O Si Si O Si O Si O O O O Si O O Si O Si O O O Si Si O Si Si Si O Si O O O Si O O O O O O O O Si O O O O O Si O O Hf O Hf O O O O O O Hf O O O Hf Hf O Hf O O Hf Hf Hf O O Hf O Hf O O Hf Hf Hf O Hf O O O Hf O O Hf Hf Hf O O O O O O Hf O O Hf O O O O O O O O O O Hf O O Hf Hf O O O O O O Pm Pm O Pm Pm O O O Pm Pm O O O O Pm O O Pm", "tags": "00001001110001000001110011011001110110111000011011000011100110111100100022121212221221212222211121112112212222112212212112211122222111111211111111111111111111111111", "positions_angstrom": [[8.664, 9.329, 6.029], [10.185, 8.838, 5.968], [7.684, 6.596, 5.882], [7.259, 2.282, 8.308], [6.481, 7.763, 12.975], [2.057, 10.131, 5.95], [5.978, 1.662, 7.514], [3.684, 5.442, 13.856], [6.0, 7.729, 14.521], [2.78, 2.357, 8.885], [9.453, 3.037, 5.035], [3.985, 9.291, 7.425], [4.941, 5.082, 6.055], [8.604, 0.655, 11.856], [10.035, 4.465, 7.284], [1.264, 8.725, 8.014], [8.048, 9.364, 7.549], [1.68, 3.224, 8.081], [7.469, 8.053, 8.349], [3.596, 0.121, 11.888], [3.271, 7.741, 9.409], [1.263, 6.958, 16.399], [6.226, 5.941, 5.539], [8.746, 0.332, 5.419], [5.232, 4.363, 8.996], [2.563, 4.599, 13.001], [8.416, 2.32, 7.193], [7.496, 1.601, 11.245], [4.152, 3.175, 9.1], [5.539, 1.998, 5.968], [4.389, 0.881, 5.698], [9.331, 4.918, 15.782], [0.781, 7.406, 10.271], [7.688, 1.48, 9.603], [3.386, 0.126, 6.74], [2.224, 1.827, 10.277], [0.397, 4.924, 9.7], [2.026, 5.938, 5.903], [8.017, 8.256, 13.076], [5.058, 10.139, 11.352], [6.808, 3.803, 8.739], [6.88, 1.986, 5.046], [7.811, 8.13, 5.281], [4.512, 8.522, 8.727], [0.859, 4.606, 8.198], [5.999, 0.938, 11.55], [2.115, 0.554, 11.269], [1.22, 8.806, 6.392], [0.551, 5.944, 10.992], [5.414, 5.135, 10.366], [9.922, 4.499, 5.655], [8.8, 5.603, 5.26], [1.813, 5.718, 7.504], [5.887, 7.891, 8.208], [0.616, 9.051, 14.418], [9.634, 6.012, 11.702], [5.509, 8.824, 12.197], [4.932, 5.23, 7.659], [3.539, 5.602, 5.437], [1.613, 9.787, 10.341], [1.464, 3.895, 13.965], [0.9, 5.006, 5.139], [4.962, 9.676, 9.808], [1.778, 8.409, 9.502], [7.986, 7.843, 9.854], [9.84, 9.749, 15.168], [4.967, 3.49, 5.744], [1.839, 7.519, 5.65], [1.256, 0.953, 12.518], [8.409, 1.913, 5.622], [7.998, 6.759, 7.497], [3.024, 1.074, 7.983], [5.912, 5.529, 22.05], [7.024, 3.779, 21.759], [4.495, 0.514, 19.474], [9.745, 0.276, 21.562], [0.542, 3.524, 17.791], [7.355, 2.03, 23.573], [7.821, 2.352, 15.784], [4.546, 2.026, 23.525], [9.744, 3.772, 21.558], [3.248, 0.276, 23.148], [0.465, 7.473, 15.081], [1.776, 0.275, 21.756], [7.026, 0.281, 21.76], [1.828, 1.919, 18.012], [0.66, 2.026, 22.039], [2.625, 2.713, 16.361], [0.662, 9.026, 22.041], [2.104, 9.027, 23.571], [2.103, 2.029, 23.565], [8.5, 3.776, 23.146], [0.662, 5.525, 22.04], [9.26, 0.832, 16.292], [2.044, 9.751, 14.777], [7.916, 7.649, 17.332], [5.913, 9.03, 22.048], [5.78, 3.305, 17.486], [7.664, 4.126, 16.773], [6.605, 5.374, 15.789], [4.496, 0.279, 21.566], [1.645, 8.949, 18.352], [9.63, 0.324, 19.465], [8.499, 0.278, 23.148], [7.357, 5.527, 23.576], [9.902, 3.779, 19.405], [9.798, 2.027, 23.518], [4.546, 5.528, 23.524], [1.774, 7.276, 21.758], [5.91, 2.029, 22.049], [3.363, 2.437, 19.177], [0.171, 1.961, 15.506], [3.249, 7.275, 23.15], [3.246, 3.776, 23.149], [6.764, 9.219, 17.873], [9.743, 7.275, 21.558], [4.546, 9.026, 23.521], [0.32, 0.195, 17.732], [2.103, 5.526, 23.57], [5.823, 5.572, 19.968], [5.464, 0.442, 17.77], [8.502, 7.276, 23.149], [7.356, 9.032, 23.575], [8.817, 1.737, 18.287], [4.914, 3.822, 19.337], [0.25, 5.448, 19.922], [4.495, 7.277, 21.565], [9.798, 5.524, 23.515], [4.495, 3.776, 21.566], [1.775, 3.778, 21.753], [9.798, 9.022, 23.517], [3.943, 5.339, 18.334], [0.337, 9.096, 19.881], [2.886, 8.036, 19.48], [2.82, 10.596, 18.363], [4.569, 7.135, 19.221], [5.771, 2.019, 19.978], [7.024, 7.28, 21.765], [0.553, 3.902, 15.741], [5.926, 1.514, 16.076], [8.4, 4.781, 18.568], [5.565, 9.114, 19.787], [7.365, 10.359, 16.279], [2.513, 7.941, 16.707], [1.809, 5.471, 16.23], [0.341, 7.357, 17.683], [2.658, 1.542, 14.178], [9.204, 7.124, 19.242], [3.416, 3.333, 12.434], [9.379, 9.108, 11.496], [4.171, 8.779, 15.351], [6.574, 6.226, 12.42], [5.16, 7.986, 17.46], [4.614, 0.393, 15.069], [5.503, 4.096, 12.788], [8.279, 7.087, 15.228], [0.501, 1.97, 19.897], [7.374, 3.186, 11.636], [8.237, 9.436, 19.232], [5.145, 2.974, 14.811], [7.766, 5.466, 10.575], [1.828, 5.514, 11.87], [0.465, 8.722, 12.879], [4.203, 4.691, 16.072]]}, "notes_on_the_results": {"known_limit": "Where our DFT code holds a lanthanide's 4f shell in the core, it uses pslibrary's PAW files with an added f projector. That projector was set by agreement with VASP, so a repeat in VASP isn't wholly independent. "}, "run_times": ["melt and quench of 2 cells with the learned potential PET-MAD, 64 runs (164 atoms): 2,072 to 5,028 s each on 4 vCPUs (AMD EPYC, Intel Xeon).", "r²SCAN relaxation in our DFT code, 128 runs (164 atoms): 156 to 1,005 s each on 16 vCPUs (AMD EPYC, Intel Xeon).", "HSE06 single point in our DFT code, 4 runs (164 atoms): 430 to 716 s each on 16 vCPUs (AMD EPYC, Intel Xeon)."]}